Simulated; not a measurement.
{"formula": "Zn3Se2S", "space_group": "Cc", "property": "surface energy and band edges", "of": {"face": "(1 0 1)", "terminations": ["Zn3Se2S, with Zn3Se2S at 1.97 Å beneath it as cut", "Zn3Se2S, with Zn3Se2S at 1.97 Å beneath it as cut"]}, "method": {"name": "r²SCAN on a slab, with HSE06 for the band edges that are marked so", "program": "dft", "known_error": "In our tests on ten faces, ionisation energies were on average 0.4 eV off in HSE06 and 0.8 in r²SCAN, and up to 1.1 and 1.7 too low (MgO), and seven faces' affinities 0.3 and 0.4 eV off on average, and up to 0.9 and 1.2; the surface energy is untested."}, "notes": ["The cut breaks 6.1 Zn–Se (2.44 to 2.46 Å) and 3.0 Zn–S (2.34 to 2.35 Å) bonds per nm², for the two new faces together.", "The slab's two sides end in the same planes, but their atoms may lie differently, so its energy and stress are their means, and any pair of numbers has one for each.", "The slab is bare and stoichiometric. A learned potential (PET-OMat) chose its cut and starting positions, from which r²SCAN relaxed it, with its middle held. A reconstruction may have been missed.", "The remaining notes are on the crystal's structure and ground state.", "The gap in r²SCAN is typically 20 to 30% too narrow, by our tests."], "values": {"mean_surface_energy_J_per_m2": 0.46, "ionisation_energy_eV": [6.04, 6.04], "electron_affinity_eV": [3.94, 3.95], "ionisation_energy_hse06_eV": [6.41, 6.41], "electron_affinity_hse06_eV": [3.73, 3.73], "mean_tensile_surface_stress_averaged_over_directions_N_per_m": 0.3, "outer_atoms_move_out_from_slab_middle_A": [{"Zn": -0.46, "Se": 0.19, "S": 0.07}, {"Zn": -0.46, "Se": 0.19, "S": 0.06}]}, "structure": {"cell": {"a": 6.825, "b": 11.823, "c": 6.822, "beta": 109.44}, "sites": [["Zn", "4a", 0, 0.0775, 0], ["Zn", "4a", 0.0034, 0.2432, 0.513], ["Zn", "4a", 0.0186, 0.4165, 0.0135], ["Se", "4a", 0.3817, 0.084, 0.1335], ["Se", "4a", 0.3826, 0.2521, 0.6334], ["S", "4a", 0.3823, 0.4187, 0.1342]], "relaxed_in": "r²SCAN", "starting_structure": "a calculated one from the Alexandria database", "slab": {"atoms": 108, "thickness_A": 17.7, "surface_cell": {"a": 11.14, "b": 11.82, "gamma": 90.0}}}, "ground_state": {"method": "r²SCAN", "program": "dft", "energy_above_hull_meV_per_atom": 5, "magnetic_order": "none"}, "run_times": {"this_property": ["The learned potential PET-OMat, first guess at the structure, which DFT may not use (12 atoms): 8 s on 4 vCPUs (AMD EPYC).", "The learned potential PET-OMat, screening and relaxations of candidate slabs, 3 runs (at most 128 atoms): from 30 s (1 face) to 3.7 min (15 faces) on 16 vCPUs (Intel Xeon), summing to 5.1 min.", "r²SCAN single point, 8 runs (cell with vacuum): from 17 s (36 atoms, 9 k-points) to 70 s (108 atoms, 4 k-points) on 16 vCPUs (AMD EPYC), summing to 6.2 min.", "r²SCAN single point, 3 runs (cell with vacuum): from 19 s (24 atoms, 4 k-points) to 53 s (36 atoms, 9 k-points) on 4 vCPUs (AMD EPYC), summing to 92 s.", "r²SCAN single point, 7 runs: from 13 s (12 atoms, 52 k-points) to 2.4 min (72 atoms, 4 k-points, cell with vacuum) on 4 vCPUs, summing to 6.2 min.", "r²SCAN relaxation in a fixed cell, 2 runs (24 atoms, 9 k-points, cell with vacuum, 3 steps): 37 to 40 s each on 4 vCPUs.", "r²SCAN relaxation in a fixed cell, 2 runs (72 atoms, 4 k-points, cell with vacuum): 47 s (4 steps) and 48 s (3 steps) on 16 vCPUs (AMD EPYC).", "r²SCAN relaxation in a fixed cell, 4 runs (cell with vacuum): from 24 s (36 atoms, 9 k-points, 4 steps) to 1.8 min (108 atoms, 4 k-points, 4 steps) on 16 vCPUs (AMD EPYC), summing to 4.4 min.", "r²SCAN single point with band energies, 4 runs (cell with vacuum): from 38 s (36 atoms, 9 k-points, bands at 20 k-points) to 4.3 min (108 atoms, 4 k-points, bands at 14 k-points) on 16 vCPUs (AMD EPYC), summing to 9.8 min.", "r²SCAN single point with band energies, 2 runs (12 atoms, bands at 1 k-point): 11 s (3×3×3 k-mesh) and 12 s (36 k-points) on 4 vCPUs (Intel Xeon).", "HSE06 single point with band energies (12 atoms, 36 k-points, bands at 1 k-point): 17 s on 16 vCPUs (AMD EPYC).", "HSE06 single point, 4 runs (4 k-points, cell with vacuum): from 21 s (24 atoms) to 4.8 min (72 atoms) on 16 vCPUs (AMD EPYC), summing to 10 min.", "Together these used 11 vCPU-hours.", "These runs were for 4 cuts of its faces together."]}}